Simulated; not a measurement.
{"formula": "CdSnF6", "space_group": "R-3", "property": "lattice thermal conductivity", "of": {"temperature_K": 300}, "method": {"name": "the phonons' Boltzmann equation with three-phonon, four-phonon and isotope scattering, and wave-like tunnelling between branches, on forces from r²SCAN", "program": "The DFT code, phono3py 4.13 and FourPhonon 1.3, with our own scripts for the force constants", "known_error": "In our test of r²SCAN near 300 K on 7 crystals with such strongly damped phonons, it was typically a factor of 1.4 from the measured value, and mostly too low."}, "notes": ["The conductivity is a mean over directions, for the perfect lattice as it is at 0 K, whether or not that survives to this temperature.", "The force constants were fitted to the forces in 170 randomly displaced supercells, with Born charges found by perturbation theory with r²SCAN.", "The strongest bonds set the cubic forces' share, which says little of a loosely held atom.", "The carriers' medians are weighted by the heat that each mode carries, and that of the free path needn't be the product of the other two. These medians follow whichever modes still carry the heat, so more scattering can raise them.", "Branches are counted from the lowest at each wavevector.", "The phonons' mesh has 1,089 wavevectors, and a listed mode's share of the heat is that of all its equivalent wavevectors together. The modes nearest Γ also stand for the longer waves that the mesh misses, so their shares, and those of the lowest frequencies, depend on the mesh. The four-phonon rates are sampled at random, so the lifetime and share of a mode that is scattered mostly that way can be far off.", "Tunnelling between branches is in the conductivity, and is left out of the shares of the heat and of the medians.", "The grains' walls are taken to scatter every phonon. The values by axis within one grain have the bulk crystal's tunnelling.", "Wavevectors q are in the reciprocal axes of the conventional cell.", "The values leave out spin–orbit coupling.", "The remaining notes are on the crystal's structure and ground state.", "The gap of a halide in r²SCAN is typically 25 to 35% too narrow, by our tests."], "caution": "Some of these results are doubtful; see the notes after them.", "values": {"conductivity_W_per_m_K": 2.4, "conductivity_by_axis_W_per_m_K": {"a": 2.1, "b": 2.1, "c": 2.9}, "isotopically_pure_conductivity_W_per_m_K": 2.4, "conductivity_in_100_nm_grains_W_per_m_K": 2.0, "conductivity_by_axis_within_one_100_nm_grain_W_per_m_K": {"a": 1.8, "b": 1.8, "c": 2.4}, "frequency_below_which_heat_is_carried_in_100_nm_grains_cm-1": {"50%": 42, "90%": 165}, "percent_of_heat_by_the_lowest_three_branches_in_100_nm_grains": 81, "lattice_thermal_diffusivity_mm2_per_s": 1.0, "isochoric_heat_capacity_MJ_per_m3_K": 2.34, "heat_carriers": {"median_free_path_nm": 10, "median_speed_km_per_s": 2.3, "median_lifetime_ps": 4.6, "percent_of_heat_capacity_that_carries_half_the_heat": 1.8}, "frequency_below_which_heat_is_carried_cm-1": {"50%": 38, "90%": 128}, "percent_of_heat_by_frequency_cm-1": {"0 to 50": 69, "50 to 100": 18, "100 to 150": 5, "150 to 200": 2, "200 to 250": 2, "250 to 300": 2, "over 300": 4}, "percent_of_heat_by_branch": {"1": 34, "2": 33, "3": 17, "4": 2, "5": 1, "6": 2, "7 to 24": 11}, "modes_that_carry_the_most_heat": [{"branch": 2, "at": "q = (1/11, 0, 0)", "equivalent_wavevectors": 6, "frequency_cm-1": 14, "speed_km_per_s": 3.3, "lifetime_ps": 35, "percent_of_heat": 5.7}, {"branch": 1, "at": "q = (1/11, 0, 0)", "equivalent_wavevectors": 6, "frequency_cm-1": 10, "speed_km_per_s": 2.8, "lifetime_ps": 40, "percent_of_heat": 4.7}, {"branch": 3, "at": "q = (1/11, 0, 0)", "equivalent_wavevectors": 6, "frequency_cm-1": 21, "speed_km_per_s": 3.7, "lifetime_ps": 18, "percent_of_heat": 3.7}, {"branch": 2, "at": "q = (0, 1/11, 1/3)", "equivalent_wavevectors": 6, "frequency_cm-1": 17, "speed_km_per_s": 2.8, "lifetime_ps": 18, "percent_of_heat": 2.2}, {"branch": 3, "at": "q = (0, 0, 1/3)", "equivalent_wavevectors": 2, "frequency_cm-1": 25, "speed_km_per_s": 3.3, "lifetime_ps": 19, "percent_of_heat": 1.3}, {"branch": 3, "at": "q = (1/11, 0, 1/3)", "equivalent_wavevectors": 6, "frequency_cm-1": 33, "speed_km_per_s": 3.5, "lifetime_ps": 7.5, "percent_of_heat": 1.3}, {"branch": 1, "at": "q = (0, 1/11, 1/3)", "equivalent_wavevectors": 6, "frequency_cm-1": 12, "speed_km_per_s": 1.8, "lifetime_ps": 28, "percent_of_heat": 1.3}, {"branch": 1, "at": "q = (2/11, 0, 0)", "equivalent_wavevectors": 6, "frequency_cm-1": 20, "speed_km_per_s": 2.7, "lifetime_ps": 14, "percent_of_heat": 1.1}], "heat_capacity_weighted_anharmonic_linewidth_percent_of_frequency": 5.1, "cubic_forces_at_classical_thermal_displacements_percent_of_harmonic": 21, "four_phonon_percent_of_heat_carrying_phonons_scattering": 24, "tunnelling_percent_of_conductivity": 13}, "structure": {"cell": {"a": 5.287, "c": 14.849}, "sites": [["Cd", "3a", 0, 0, 0], ["Sn", "3b", 0, 0, 0.5], ["F", "18f", 0.0158, 0.3109, 0.5775]], "relaxed_in": "r²SCAN", "starting_structure": "a calculated one from the Materials Project"}, "ground_state": {"method": "r²SCAN", "program": "dft", "energy_above_hull_meV_per_atom": 0, "magnetic_order": "none"}, "notes_on_the_results": {"notes": ["The conductivity would be 30% higher without four-phonon scattering, and 1% higher in the relaxation-time approximation.", "Our own correction for the longest sound waves, which phono3py's mesh samples poorly, gives 9% of the conductivity.", "Tunnelling isn't calculated again for the mean values without four-phonon scattering, with one isotope of each element and in grains, but is held at 0.31 W/(m K).", "By the fitted force constants, the lowest optical mode at Γ is 107 cm⁻¹, with 100% of its kinetic energy on F; and the lowest mode of the waves that double the cell, at q = (0, 1/2, 1), is 34 cm⁻¹, moving the atoms mostly perpendicular to c, with 37% of its kinetic energy on Cd, 36% on Sn and 26% on F. Under 40 cm⁻¹ the fit can be off by tens of cm⁻¹, and can hide a weak instability.", "At 300 K its phonons are strongly damped. Heat then also shifts their frequencies, which is left out, and can change the value by a third or more.", "A separate calculation of its harmonic spectrum, by frozen waves, found no imaginary mode at its own wavevectors."]}, "run_times": {"this_property": ["Drawing of randomly displaced supercells: 2 s on 4 vCPUs (Intel Xeon).", "r²SCAN single point, 172 runs: from 8 s (24 atoms, 9 k-points) to 42 s (40 atoms, 9 k-points) on 4 vCPUs, summing to 52 min.", "r²SCAN single point, 2 runs (40 atoms, 12 k-points): 9 s each on 16 vCPUs.", "r²SCAN DFPT permittivity and Born charges with their ground state (8 atoms, 98 k-points, further k-points of its own for the field's response): 8 s on 16 vCPUs (Intel Xeon).", "phono3py and FourPhonon, phonon Boltzmann transport with three-phonon scattering and randomly sampled four-phonon processes, after a fit of force constants to given forces (8 atoms, 1,089 three-phonon q-points): 4.1 min on 16 vCPUs (Intel Xeon).", "Together these used 4.7 vCPU-hours."]}}